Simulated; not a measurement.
{"series": "Core levels after adsorption of compounds of Al on bare Si(100), with buckled dimers (p(2×2))", "what_changes": "the ligands", "about": "These values are gathered from the members' own records, and the series may have further members that aren't given here. A pair of members is compared in the methods that have both. The methods disagree on it if two put it in opposite orders, each by more than any stated margin, and it's otherwise too close to tell if one is within that margin. Signs are counted likewise. A percentage is null where the mean size is within the margin. Agreement between methods doesn't show that they're right.", "quantities": [{"quantity": "Al 2p3/2 binding energy from the clean face's vacuum level, in eV", "methods_and_checks": ["Plane-wave PAW DFT in VASP 6.6.1, as the difference of total energies with and without a core hole, corrected on a surface for the hole's periodic images. Each functional takes the same structure, which r²SCAN+rVV10 in our DFT code relaxed, mostly from a learned potential's proposal. Each element's binding energies are tied to one measured line, so the functionals' agreement on their size shows little, and it's their changes between members that test them. The runs have a frozen core, and on our test molecules r²SCAN's 2p shifts of Al, Si, P and S were on average 6 to 7% larger than all-electron PySCF's, by up to 0.6 eV, and some metals' were off by as large a share or more. A small shift whose initial- and final-state parts nearly cancel can be off by a larger one. A member with unlike atoms of an element gives the sort that its note names. Unless the quantity names an element, that atom can be of another element from one member to the next, as the one that binds comes first. Outside metals each face has its own zero, its vacuum level, so a change of binding energy between faces includes that of their potentials, and spectra wouldn't show it as it stands. Members can differ in their site and coverage, and their own records have the known errors."], "members": [{"member": "AlCl3", "note": "2p3/2 of Al in AlCl3, bonded to 3 Cl, and to Si of the surface; its sort is unchecked against measurements", "r²SCAN": 79.99, "HSE06": 79.96, "PBEsol": 79.72}, {"member": "AlMeCl2", "note": "2p3/2 of Al in AlMeCl2, bonded to C and 2 Cl, and to Si of the surface; its sort is unchecked against measurements", "r²SCAN": 79.39, "HSE06": 79.35, "PBEsol": 79.2}, {"member": "AlHMe2", "note": "2p3/2 of Al in AlHMe2, bonded to H and 2 C, and to 3 Si of the surface; its own record has a doubt; its sort is unchecked against measurements. Its energy was slow to settle, probably as electrons drifted into a level that the hole pulls down, so every functional's value may include some or all of that transfer.", "HSE06": 79.75, "PBEsol": 79.41}, {"member": "AlMe2Cl", "note": "2p3/2 of Al in AlMe2Cl, bonded to 2 C and Cl, and to Si of the surface; its own record has a doubt; its sort is unchecked against measurements", "r²SCAN": 77.99, "HSE06": 77.93, "PBEsol": 77.91}, {"member": "AlMe2(OiPr)", "note": "2p3/2 of Al in AlMe2(OiPr), bonded to O and 2 C, and to Si of the surface; its sort is unchecked against measurements", "r²SCAN": 77.82, "HSE06": 77.74, "PBEsol": 77.73}, {"member": "AlEt3", "note": "2p3/2 of Al in AlEt3, bonded to 3 C, and to Si of the surface; its sort is unchecked against measurements", "r²SCAN": 76.6, "HSE06": 76.48, "PBEsol": 76.56}, {"member": "Al(NMe2)3", "note": "2p3/2 of Al in Al(NMe2)3, bonded to 3 N, and to Si of the surface; its sort is unchecked against measurements", "r²SCAN": 79.07, "HSE06": 79.04, "PBEsol": 78.85}]}, {"quantity": "shift of the named atom's line from the free molecule's, in eV", "methods_and_checks": ["Plane-wave PAW DFT in VASP 6.6.1, as the difference of total energies with and without a core hole, corrected on a surface for the hole's periodic images. Each functional takes the same structure, which r²SCAN+rVV10 in our DFT code relaxed, mostly from a learned potential's proposal. Each element's binding energies are tied to one measured line, so the functionals' agreement on their size shows little, and it's their changes between members that test them. The runs have a frozen core, and on our test molecules r²SCAN's 2p shifts of Al, Si, P and S were on average 6 to 7% larger than all-electron PySCF's, by up to 0.6 eV, and some metals' were off by as large a share or more. A small shift whose initial- and final-state parts nearly cancel can be off by a larger one. A member with unlike atoms of an element gives the sort that its note names. Unless the quantity names an element, that atom can be of another element from one member to the next, as the one that binds comes first. Outside metals each face has its own zero, its vacuum level, so a change of binding energy between faces includes that of their potentials, and spectra wouldn't show it as it stands. Members can differ in their site and coverage, and their own records have the known errors."], "members": [{"member": "AlCl3", "note": "2p3/2 of Al in AlCl3, bonded to 3 Cl, and to Si of the surface; counted from free AlCl3's Al bonded to 3 Cl; its sort is unchecked against measurements", "r²SCAN": -2.65, "HSE06": -2.68, "PBEsol": -2.69}, {"member": "AlMeCl2", "note": "2p3/2 of Al in AlMeCl2, bonded to C and 2 Cl, and to Si of the surface; counted from free AlMeCl2's Al bonded to C and 2 Cl; its sort is unchecked against measurements", "r²SCAN": -2.15, "HSE06": -2.18, "PBEsol": -2.19}, {"member": "AlHMe2", "note": "2p3/2 of Al in AlHMe2, bonded to H and 2 C, and to 3 Si of the surface; counted from free AlHMe2's Al bonded to H and 2 C; its own record has a doubt; its sort is unchecked against measurements. Its energy was slow to settle, probably as electrons drifted into a level that the hole pulls down, so every functional's value may include some or all of that transfer.", "HSE06": -0.01, "PBEsol": -0.36}, {"member": "AlMe2Cl", "note": "2p3/2 of Al in AlMe2Cl, bonded to 2 C and Cl, and to Si of the surface; counted from free AlMe2Cl's Al bonded to 2 C and Cl; its own record has a doubt; its sort is unchecked against measurements", "r²SCAN": -2.47, "HSE06": -2.5, "PBEsol": -2.46}, {"member": "AlMe2(OiPr)", "note": "2p3/2 of Al in AlMe2(OiPr), bonded to O and 2 C, and to Si of the surface; counted from free AlMe2(OiPr)'s Al bonded to O and 2 C; its sort is unchecked against measurements", "r²SCAN": -1.62, "HSE06": -1.69, "PBEsol": -1.64}, {"member": "AlEt3", "note": "2p3/2 of Al in AlEt3, bonded to 3 C, and to Si of the surface; counted from free AlEt3's Al bonded to 3 C; its sort is unchecked against measurements", "r²SCAN": -2.31, "HSE06": -2.4, "PBEsol": -2.31}, {"member": "Al(NMe2)3", "note": "2p3/2 of Al in Al(NMe2)3, bonded to 3 N, and to Si of the surface; counted from free Al(NMe2)3's Al bonded to 3 N; its sort is unchecked against measurements", "r²SCAN": 0.4, "HSE06": 0.36, "PBEsol": 0.3}]}, {"quantity": "Cl 2p3/2 binding energy from the clean face's vacuum level, in eV", "methods_and_checks": ["Plane-wave PAW DFT in VASP 6.6.1, as the difference of total energies with and without a core hole, corrected on a surface for the hole's periodic images. Each functional takes the same structure, which r²SCAN+rVV10 in our DFT code relaxed, mostly from a learned potential's proposal. Each element's binding energies are tied to one measured line, so the functionals' agreement on their size shows little, and it's their changes between members that test them. The runs have a frozen core, and on our test molecules r²SCAN's 2p shifts of Al, Si, P and S were on average 6 to 7% larger than all-electron PySCF's, by up to 0.6 eV, and some metals' were off by as large a share or more. A small shift whose initial- and final-state parts nearly cancel can be off by a larger one. A member with unlike atoms of an element gives the sort that its note names. Unless the quantity names an element, that atom can be of another element from one member to the next, as the one that binds comes first. Outside metals each face has its own zero, its vacuum level, so a change of binding energy between faces includes that of their potentials, and spectra wouldn't show it as it stands. Members can differ in their site and coverage, and their own records have the known errors."], "members": [{"member": "AlCl3", "note": "2p3/2 of Cl in AlCl3, bonded to Al, and to Si of the surface; its sort is unchecked against measurements", "r²SCAN": 204.88, "HSE06": 204.82, "PBEsol": 204.76}, {"member": "AlMeCl2", "note": "2p3/2 of Cl in AlMeCl2, bonded to Al, and to Si of the surface; its sort is unchecked against measurements", "r²SCAN": 204.87, "HSE06": 204.81, "PBEsol": 204.75}, {"member": "AlMe2Cl", "note": "2p3/2 of Cl in AlMe2Cl, bonded to Al, and to Si of the surface; its own record has a doubt; its sort is unchecked against measurements", "r²SCAN": 204.6, "HSE06": 204.54, "PBEsol": 204.52}], "agreement": {"margin": 0.1, "all methods": {"on_each_member's_sign": {"agree": 3, "disagree": 0}, "on_each_pair's_order": {"agree": 2, "disagree": 0, "too_close_to_tell": 1}}, "HSE06 against r²SCAN": {"on_each_member's_sign": {"agree": 3, "disagree": 0}, "on_each_pair's_order": {"agree": 2, "disagree": 0, "too_close_to_tell": 1}, "mean_difference": -0.06, "mean_absolute_difference_as_percent_of_the_mean_size": 0.0, "mean_absolute_difference_in_changes_between_members_as_percent_of_their_mean_size": 0.0}, "PBEsol against r²SCAN": {"on_each_member's_sign": {"agree": 3, "disagree": 0}, "on_each_pair's_order": {"agree": 2, "disagree": 0, "too_close_to_tell": 1}, "mean_difference": -0.107, "mean_absolute_difference_as_percent_of_the_mean_size": 0.1, "mean_absolute_difference_in_changes_between_members_as_percent_of_their_mean_size": 14.3}}}, {"quantity": "shift from the substrate's own line, of a surface atom that the species has changed, in eV", "methods_and_checks": ["Plane-wave PAW DFT in VASP 6.6.1, as the difference of total energies with and without a core hole, corrected on a surface for the hole's periodic images. Each functional takes the same structure, which r²SCAN+rVV10 in our DFT code relaxed, mostly from a learned potential's proposal. Each element's binding energies are tied to one measured line, so the functionals' agreement on their size shows little, and it's their changes between members that test them. The runs have a frozen core, and on our test molecules r²SCAN's 2p shifts of Al, Si, P and S were on average 6 to 7% larger than all-electron PySCF's, by up to 0.6 eV, and some metals' were off by as large a share or more. A small shift whose initial- and final-state parts nearly cancel can be off by a larger one. A member with unlike atoms of an element gives the sort that its note names. Unless the quantity names an element, that atom can be of another element from one member to the next, as the one that binds comes first. Outside metals each face has its own zero, its vacuum level, so a change of binding energy between faces includes that of their potentials, and spectra wouldn't show it as it stands. Members can differ in their site and coverage, and their own records have the known errors."], "members": [{"member": "AlCl3", "note": "2p3/2 of surface Si bonded to 3 Si, and to Cl of the species; its sort is unchecked against measurements", "r²SCAN": 0.86, "HSE06": 0.94, "PBEsol": 0.78}, {"member": "AlMeCl2", "note": "2p3/2 of surface Si bonded to 3 Si, and to Cl of the species; its sort is unchecked against measurements", "r²SCAN": 0.85, "HSE06": 0.94, "PBEsol": 0.77}, {"member": "AlHMe2", "note": "2p3/2 of surface Si bonded to 3 Si, and to C and Al of the species; its sort is unchecked against measurements", "r²SCAN": 0.81, "HSE06": 0.83, "PBEsol": 0.73}, {"member": "AlMe2Cl", "note": "2p3/2 of surface Si bonded to 3 Si, and to Cl of the species; its own record has a doubt; its sort is unchecked against measurements", "r²SCAN": 0.83, "HSE06": 0.85, "PBEsol": 0.75}, {"member": "AlMe2(OiPr)", "note": "2p3/2 of surface Si bonded to 3 Si, and to O of the species; its sort is unchecked against measurements", "r²SCAN": 0.87, "HSE06": 0.88, "PBEsol": 0.8}, {"member": "AlEt3", "note": "2p3/2 of surface Si bonded to 3 Si, and to Al of the species; its sort is unchecked against measurements", "r²SCAN": -0.4, "HSE06": -0.38, "PBEsol": -0.35}, {"member": "Al(NMe2)3", "note": "2p3/2 of surface Si bonded to 3 Si, and to N of the species; its sort is unchecked against measurements", "r²SCAN": 0.59, "HSE06": 0.61, "PBEsol": 0.53}], "agreement": {"margin": 0.1, "all methods": {"on_each_member's_sign": {"agree": 7, "disagree": 0}, "on_each_pair's_order": {"agree": 11, "disagree": 0, "too_close_to_tell": 10}}, "HSE06 against r²SCAN": {"on_each_member's_sign": {"agree": 7, "disagree": 0}, "on_each_pair's_order": {"agree": 11, "disagree": 0, "too_close_to_tell": 10}, "mean_difference": 0.0371, "mean_absolute_difference_as_percent_of_the_mean_size": 5.0, "mean_absolute_difference_in_changes_between_members_as_percent_of_their_mean_size": 8.2}, "PBEsol against r²SCAN": {"on_each_member's_sign": {"agree": 7, "disagree": 0}, "on_each_pair's_order": {"agree": 11, "disagree": 0, "too_close_to_tell": 10}, "mean_difference": -0.0571, "mean_absolute_difference_as_percent_of_the_mean_size": 9.6, "mean_absolute_difference_in_changes_between_members_as_percent_of_their_mean_size": 10.0}}}, {"quantity": "C 1s binding energy from the clean face's vacuum level, in eV", "methods_and_checks": ["Plane-wave PAW DFT in VASP 6.6.1, as the difference of total energies with and without a core hole, corrected on a surface for the hole's periodic images. Each functional takes the same structure, which r²SCAN+rVV10 in our DFT code relaxed, mostly from a learned potential's proposal. Each element's binding energies are tied to one measured line, so the functionals' agreement on their size shows little, and it's their changes between members that test them. The runs have a frozen core, and on our test molecules r²SCAN's 2p shifts of Al, Si, P and S were on average 6 to 7% larger than all-electron PySCF's, by up to 0.6 eV, and some metals' were off by as large a share or more. A small shift whose initial- and final-state parts nearly cancel can be off by a larger one. A member with unlike atoms of an element gives the sort that its note names. Unless the quantity names an element, that atom can be of another element from one member to the next, as the one that binds comes first. Outside metals each face has its own zero, its vacuum level, so a change of binding energy between faces includes that of their potentials, and spectra wouldn't show it as it stands. Members can differ in their site and coverage, and their own records have the known errors."], "members": [{"member": "AlMeCl2", "note": "1s of C in AlMeCl2, bonded to 3 H and Al; its sort is unchecked against measurements", "r²SCAN": 289.08, "HSE06": 289.09, "PBEsol": 289.12}, {"member": "AlHMe2", "note": "1s of C in AlHMe2, bonded to 3 H and Al, and to Si of the surface; its sort is unchecked against measurements", "r²SCAN": 290.28, "HSE06": 290.27, "PBEsol": 290.2}, {"member": "AlMe2Cl", "note": "1s of C in AlMe2Cl, bonded to 3 H and Al; its own record has a doubt; its sort is unchecked against measurements", "r²SCAN": 288.25, "HSE06": 288.25, "PBEsol": 288.31}, {"member": "AlMe2(OiPr)", "note": "1s of C in AlMe2(OiPr), bonded to H, O and 2 C; its own record has a doubt; its sort is unchecked against measurements. Its energy was slow to settle, probably as electrons drifted into a level that the hole pulls down, so every functional's value may include some or all of that transfer.", "HSE06": 291.88, "PBEsol": 291.75}, {"member": "AlEt3", "note": "1s of C in AlEt3, bonded to 2 H, C and Al; the mean of 2 at 287.93 and 1 at 288.03 in r²SCAN; its sort is unchecked against measurements", "r²SCAN": 287.96, "HSE06": 287.95, "PBEsol": 288.05}, {"member": "Al(NMe2)3", "note": "1s of C in Al(NMe2)3, bonded to 3 H and N; its sort is unchecked against measurements", "r²SCAN": 290.86, "HSE06": 290.86, "PBEsol": 290.75}]}]}